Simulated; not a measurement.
{"title": "On HfF₄(100) with one added HfF₄ unit, one Hf atom takes 1 Cl in exchange for the surface's halide", "sort": "ligand exchange", "process": "A model of a step in thermal atomic layer etching. Materials and reagents are varied systematically, so this pair needn't be a known or workable etch.", "surface": "HfF₄(100) with one added HfF₄ unit. The reacting atom is the added Hf. As prepared it has 6 F as neighbours, of which 2 F are terminal. But the starting surface here is a rebuilt form that a search found, 0.09 eV below the prepared one in r²SCAN+rVV10, in which the Hf atom has 6 F as neighbours.", "notation": "Each energy is that of its equation's right side less the left, so it's negative where energy is released. What isn't in square brackets is a gas.", "series": [{"series": "On fluorides and fluorinated surfaces, a metal atom takes 1 Cl in exchange for the surface's halide", "what_changes": "the surface", "here": "HfF₄(100) with one added HfF₄ unit"}, {"series": "On surfaces of HfF₄, a metal atom takes 1 Cl in exchange for the surface's halide", "what_changes": "the face or the site", "here": "HfF₄(100) with one added HfF₄ unit"}, {"series": "On HfF₄(100) with one added HfF₄ unit, one Hf atom takes 1 of an anionic ligand in exchange for the surface's halide", "what_changes": "the ligand", "here": "Cl"}, {"series": "On HfF₄(100) with one added HfF₄ unit, one Hf atom takes one Cl after another", "what_changes": "their number", "here": 1}], "method": {"slab": "The slab was cut from the crystal, at r²SCAN+rVV10's lattice, as a stoichiometric and nonpolar one whose ending the learned potential PET-MAD chose. Both its sides were relaxed in r²SCAN+rVV10 before its lowest atoms were held. One formula unit was then put on top, in the lowest place that the potential found, as a model of a rough surface. A search with that potential then led to a lower form of its top, which DFT confirmed and relaxed. For this record DFT relaxed all but the 54 held atoms of the slab's 165 (Hf₃₃F₁₃₂), in a periodic cell of 12.51 by 12.51 Å at 104° (1.52 nm²) that is 35 Å high.", "dft": "Plane-wave PAW DFT in our DFT code, with a cutoff of 570 eV (around which the plane waves fade out), the Γ point alone, Gaussian smearing of 0.02 eV and a dipole correction. Each gas is one molecule in a box, at the same cutoff. Structures were converged on r²SCAN+rVV10's own forces, to 0.03 eV/Å unless a doubt says otherwise, by our optimiser, in which a learned potential only chooses the next point. Each energy is then a single point with a search for lower electronic states, magnetic ones included. The values in HSE06-D3(BJ), rev-vdW-DF2, RPBE and ωB97M-V are such single points on r²SCAN+rVV10's structures, and not those methods' own minima or saddles. RPBE has no dispersion term, so can put a state that dispersion binds, as it does a large adsorbed molecule, far too high.", "search": "Each changed surface was searched with the potential PET-MAD-S 1.6, learned from r²SCAN without spin, with D3(BJ) added, in 144 to 480 relaxations from random starts, short hot dynamics, ligands placed anew and hops of anions. Only forms in which every ligand is whole and bonded to the reacting atom, and no other metal atom has moved by over 1.6 Å, were counted. Those counts include a deeper search, from new starts and with more moves of anions, for the surface without its Hf atom and 4 F. The vacancy was also searched without the limit on moves, which gained 0.1 eV at most. More starts were then made from these states' forms and their relatives' (with other ligands, or more or fewer, on this slab or a like one), and most were first relaxed and ranked with a second learned potential. Such a start led DFT to the given form of [the starting surface] and [the surface with 1 Cl on its Hf atom and 1 F fewer]. This record's counts and times leave out that ranking, and the starts that weren't kept. Molecules' shapes and spins were searched with the learned potential OrbMol-v2. DFT relaxed the lowest one or few of each, and its own lowest is given. A lower form may exist.", "crystal": "The bulk crystal is HfF₄ in the space group C2/c, relaxed in r²SCAN+rVV10, with a 3×3×4 mesh of k-points."}, "known_errors": ["This sort missed our check against the temperatures at which chlorosilanes and TiCl₄ begin to etch fluoride powders, which tests only an order. Over 17 cases, the energy of an atom's whole removal from one flat face in r²SCAN+rVV10 put 28 of 38 like pairs (74%) in the measured order, where the mark was 75% and chance gives 50%. Those cases rest on seven slabs, and no other ligand or sort of surface was tested.", "A search with twice the effort and another seed led DFT to a form of one of the changed surfaces over 0.1 eV lower in 11 of 46 repeated cases (by up to 1.33 eV). Those repeats were made without any deeper search. On halides, slabs with 1.5 to 2.1 times the atoms changed 12 cases' energies by 0.076 eV on average (2.1% of their mean size), and by at most 0.22. VASP, on the same structures and where it found the same total moments, changed 26 cases' energies by 0.035 eV on average (1.3% of their mean size), and by at most 0.18. A finer k-mesh changed 24 cases' energies by 0.007 eV on average (0.2% of their mean size), and by at most 0.08.", "With two or more ligands on the atom, one search alone can miss a far lower form. ", "Molecules and crystals passed our check of the changes between like cases, against measured or tabulated enthalpies, which include the vibrations that these energies lack. r²SCAN+rVV10's mean errors, with their shares of the enthalpies' mean size, were 0.17 eV (5%) for 19 sublimations of halides, 0.10 eV (9%) for 13 gaseous dimers and adducts, 0.31 eV (33%) for 9 gas reactions that each exchange two to four F for Cl (half of it from InF₃ alone) and 0.33 eV (35%) for 4 reactions that form gaseous acetylacetonates. In the first two groups its values mostly lie above the enthalpies. On r²SCAN+rVV10's structures the four shares were 4, 8, 50 and 52% in HSE06-D3(BJ); 11, 10, 39 and 46% in rev-vdW-DF2; 43, 42, 41 and 53% in RPBE; 4, 5, 35 and 24% in ωB97M-V.", "Energies are electronic ones, extrapolated to no smearing, with no zero-point, thermal or entropy terms and no spin–orbit coupling. They hold for this slab and coverage, and the slab's size wasn't varied for this case.", "These are differences between minima. No barrier was calculated, nor any decomposition of the ligands, and each gas is the one written molecule, though some would condense or form larger ones."], "values": [{"quantity": "energy to take up the last ligand from its acid", "definition": "[the starting surface] + HCl → [the surface with 1 Cl on its Hf atom and 1 F fewer] + HF", "eV": {"r²SCAN+rVV10": 0.23, "HSE06-D3(BJ)": 0.14, "rev-vdW-DF2": 0.25, "RPBE": 0.29, "ωB97M-V": 0.22}, "agreement": "The 4 methods with dispersion agree on the sign, and span 0.11 eV, or 48% of r²SCAN+rVV10's value. RPBE, without dispersion, has the same sign as r²SCAN+rVV10."}, {"quantity": "energy for the atom to leave with its ligands", "definition": "[the surface with 1 Cl on its Hf atom and 1 F fewer] → [the surface without its Hf atom and 4 F] + HfF₃Cl", "eV": {"r²SCAN+rVV10": 2.16, "HSE06-D3(BJ)": 1.58, "rev-vdW-DF2": 1.23, "RPBE": -0.86, "ωB97M-V": 2.22}, "agreement": "The 4 methods with dispersion agree on the sign, and span 0.99 eV, or 46% of r²SCAN+rVV10's value. RPBE, without dispersion, has the opposite sign to r²SCAN+rVV10."}, {"quantity": "energy for the atom to leave as its plain halide", "definition": "[the starting surface] → [the surface without its Hf atom and 4 F] + HfF₄", "eV": {"r²SCAN+rVV10": 2.21, "HSE06-D3(BJ)": 1.61, "rev-vdW-DF2": 1.27, "RPBE": -0.78, "ωB97M-V": 2.27}, "agreement": "The 4 methods with dispersion agree on the sign, and span 1.00 eV, or 45% of r²SCAN+rVV10's value. RPBE, without dispersion, has the opposite sign to r²SCAN+rVV10."}, {"quantity": "energy of the whole removal from this site", "definition": "[the starting surface] + HCl → [the surface without its Hf atom and 4 F] + HfF₃Cl + HF", "eV": {"r²SCAN+rVV10": 2.39, "HSE06-D3(BJ)": 1.73, "rev-vdW-DF2": 1.47, "RPBE": -0.57, "ωB97M-V": 2.44}, "agreement": "The 4 methods with dispersion agree on the sign, and span 0.97 eV, or 41% of r²SCAN+rVV10's value. RPBE, without dispersion, has the opposite sign to r²SCAN+rVV10."}, {"quantity": "energy of the whole removal from the bulk crystal", "definition": "[one Hf atom's share of the bulk crystal] + HCl → HfF₃Cl + HF", "eV": {"r²SCAN+rVV10": 2.91, "HSE06-D3(BJ)": 2.5, "rev-vdW-DF2": 2.18, "RPBE": 0.69, "ωB97M-V": 2.95}, "agreement": "The 4 methods with dispersion agree on the sign, and span 0.77 eV, or 26% of r²SCAN+rVV10's value. RPBE, without dispersion, has the same sign as r²SCAN+rVV10."}, {"quantity": "energy to take up the last ligand from another reagent", "definition": "[the starting surface] + SiCl₄ → [the surface with 1 Cl on its Hf atom and 1 F fewer] + SiFCl₃", "eV": {"r²SCAN+rVV10": -0.32, "HSE06-D3(BJ)": -0.29, "rev-vdW-DF2": -0.23, "RPBE": -0.17, "ωB97M-V": -0.3}, "agreement": "The 4 methods with dispersion agree on the sign, and span 0.09 eV, or 28% of r²SCAN+rVV10's value. RPBE, without dispersion, has the same sign as r²SCAN+rVV10."}, {"quantity": "energy of the whole removal from this site by that reagent", "definition": "[the starting surface] + SiCl₄ → [the surface without its Hf atom and 4 F] + HfF₃Cl + SiFCl₃", "eV": {"r²SCAN+rVV10": 1.85, "HSE06-D3(BJ)": 1.29, "rev-vdW-DF2": 0.99, "RPBE": -1.04, "ωB97M-V": 1.92}, "agreement": "The 4 methods with dispersion agree on the sign, and span 0.93 eV, or 50% of r²SCAN+rVV10's value. RPBE, without dispersion, has the opposite sign to r²SCAN+rVV10."}], "notes": ["HSE06-D3(BJ), rev-vdW-DF2 and above all RPBE put the prepared surface below the rebuilt one, which shifts their values wherever only one side is rebuilt."], "states": {"about": "All of these are r²SCAN+rVV10's, unless a key names another method. An atom's number is its place in the cell, and a bonded neighbour is any atom within about 1.3 times the sum of the covalent radii. A slab's gap and edges are those of the whole thin slab at its k-points, surface states and underside included, so they aren't the material's own. Where a molecule has no bound empty level, its LUMO is a state of its box. The dipole is the whole cell's, and is positive where its positive end is on top. Numbers differ from state to state. Positions are those of the reacting atom, its ligands and their bonded neighbours, or of the atoms around a vacancy, with the vacuum along +z.", "each": [{"state": "the starting surface", "formula": "Hf₃₃F₁₃₂", "other_starts_relaxed_by_dft_lie_higher_by_eV": [0.09], "bonded_neighbours_Å": {"Hf161": "F165 1.88, F150 1.98, F163 2.03, F162 2.05, F144 2.06, F164 2.07"}, "bonds_that_tie_it_to_the_surface_Å": {"Hf161": [1.98, 2.03, 2.05, 2.06, 2.07]}, "bader_charges_e": {"Hf161": 2.91}, "gap_eV": {"r²SCAN+rVV10": 5.83, "HSE06-D3(BJ)": 7.43}, "band_edges_from_the_vacuum_eV": {"r²SCAN+rVV10": {"highest_filled": -10.15, "lowest_empty": -4.32}, "HSE06-D3(BJ)": {"highest_filled": -11.32, "lowest_empty": -3.89}}, "dipole_e_Å": 0.37, "positions_Å": "F144 2.66 -0.51 17.29; F150 2.11 -2.61 18.68; Hf161 2.89 -0.89 19.29; F162 3.44 1.08 19.09; F163 0.98 -0.21 19.30; F164 4.79 -1.47 18.71; F165 3.14 -1.11 21.14"}, {"state": "the surface with 1 Cl on its Hf atom and 1 F fewer", "formula": "Hf₃₃ClF₁₃₁", "other_starts_relaxed_by_dft_lie_higher_by_eV": [0.12, 0.17, 0.3, 0.31], "bonded_neighbours_Å": {"Hf161": "F150 1.98, F163 2.03, F144 2.05, F162 2.05, F164 2.07, Cl165 2.31"}, "bonds_that_tie_it_to_the_surface_Å": {"Hf161": [1.98, 2.03, 2.05, 2.05, 2.07]}, "ligands'_bonds_to_metal_atoms_Å": ["Cl: Cl165–Hf161 2.31"], "rise_from_its_starting_place_Å": 0.01, "bader_charges_e": {"Hf161": 2.83, "Cl165": -0.6}, "gap_eV": {"r²SCAN+rVV10": 5.25, "HSE06-D3(BJ)": 6.36}, "band_edges_from_the_vacuum_eV": {"r²SCAN+rVV10": {"highest_filled": -9.53, "lowest_empty": -4.27}, "HSE06-D3(BJ)": {"highest_filled": -10.19, "lowest_empty": -3.84}}, "dipole_e_Å": 0.41, "positions_Å": "F144 2.66 -0.51 17.30; F150 2.11 -2.60 18.67; Hf161 2.89 -0.89 19.30; F162 3.44 1.07 19.09; F163 0.99 -0.20 19.29; F164 4.79 -1.46 18.70; Cl165 3.18 -1.19 21.57"}, {"state": "HCl", "formula": "HCl", "bonded_neighbours_Å": {"H1": "Cl2 1.28"}, "bader_charges_e": {"H1": 0.29, "Cl2": -0.29}}, {"state": "HF", "formula": "HF", "bonded_neighbours_Å": {"H1": "F2 0.92"}, "bader_charges_e": {"H1": 0.72, "F2": -0.72}}, {"state": "the surface without its Hf atom and 4 F", "formula": "Hf₃₂F₁₂₈", "other_starts_relaxed_by_dft_lie_higher_by_eV": [0.29], "bonded_neighbours_Å": {"F144": "Hf24 1.88", "F149": "Hf32 1.87", "F160": "Hf29 1.87", "Hf24": "F144 1.88, F145 1.91, F123 2.11, F118 2.12, F132 2.16, F117 2.19, F133 2.23", "Hf25": "F143 1.87, F133 2.01, F119 2.02, F110 2.02, F124 2.04, F116 2.11", "Hf32": "F149 1.87, F111 2.06, F138 2.06, F135 2.07, F115 2.09, F140 2.13, F137 2.18", "Hf27": "8 F at 2.06 to 2.13"}, "gap_eV": {"r²SCAN+rVV10": 6.04, "HSE06-D3(BJ)": 7.61}, "dipole_e_Å": 0.0, "positions_Å": "Hf24 2.93 2.69 17.87; Hf25 -0.49 0.46 17.83; Hf27 2.47 -0.37 15.09; Hf32 2.19 -4.04 16.97; F144 3.65 1.93 19.43; F149 2.15 -3.84 18.83; F160 5.85 -2.02 18.85"}, {"state": "HfF₃Cl", "formula": "HfClF₃", "bonded_neighbours_Å": {"Hf1": "F3 1.88, F4 1.88, F2 1.88, Cl5 2.32"}, "bader_charges_e": {"Hf1": 2.69, "F2": -0.69, "F3": -0.69, "F4": -0.69, "Cl5": -0.63}, "homo_lumo_gap_eV": {"r²SCAN+rVV10": 7.18, "HSE06-D3(BJ)": 8.22}, "positions_Å": "Hf1 7.40 7.93 7.47; F2 7.18 8.09 9.33; F3 6.35 6.49 6.87; F4 6.77 9.51 6.66; Cl5 9.63 7.58 6.95"}, {"state": "HfF₄", "formula": "HfF₄", "bonded_neighbours_Å": {"Hf1": "F5 1.89, F2 1.89, F4 1.89, F3 1.89"}, "bader_charges_e": {"Hf1": 2.78, "F5": -0.69}}, {"state": "SiCl₄", "formula": "SiCl₄", "bonded_neighbours_Å": {"Si1": "Cl3 2.02, Cl2 2.02, Cl5 2.02, Cl4 2.02"}, "bader_charges_e": {"Si1": 3.03, "Cl5": -0.76}}, {"state": "SiFCl₃", "formula": "SiCl₃F", "bonded_neighbours_Å": {"Si1": "F2 1.57, Cl3 2.01, Cl4 2.01, Cl5 2.01"}, "bader_charges_e": {"Si1": 3.14, "F2": -0.86, "Cl5": -0.76}}]}, "run_times": ["r²SCAN+rVV10 relaxation in our DFT code, with the learned potential PET-MAD choosing the steps, 11 runs (160 to 165 atoms): 95 to 231 s each on 16 vCPUs (AMD EPYC, AMD EPYC 9755, Intel Xeon).", "r²SCAN+rVV10 single point in our DFT code, with a search for lower electronic states, 11 runs (160 to 165 atoms): 216 to 678 s each on 16 vCPUs (AMD EPYC, AMD EPYC 9755, Intel Xeon).", "search for low forms with the learned potential PET-MAD and D3(BJ), 5 runs (160 to 165 atoms): 2,522 to 6,063 s each on 16 vCPUs (AMD EPYC).", "search for low forms with the learned potential PET-MAD and D3(BJ) (165 atoms): 3,298 s on 32 vCPUs (AMD EPYC).", "rev-vdW-DF2 single point in our DFT code, with a search for lower electronic states, 4 runs (160 to 165 atoms): 113 to 256 s each on 16 vCPUs (AMD EPYC, AMD EPYC 9755, Intel Xeon).", "RPBE single point in our DFT code, with a search for lower electronic states, 4 runs (160 to 165 atoms): 76 to 253 s each on 16 vCPUs (AMD EPYC, AMD EPYC 9755).", "HSE06-D3(BJ) single point in our DFT code, with a search for lower electronic states, 2 runs (165 atoms): 26 to 28 s each on one H100.", "ωB97M-V single point in our DFT code, with a search for lower electronic states, 2 runs (165 atoms): 86 to 94 s each on one H100.", "search for a molecule's low forms with the learned potential OrbMol-v2, 6 runs (2 to 5 atoms): 9 to 18 s each on 8 vCPUs (AMD EPYC, Intel Xeon).", "r²SCAN+rVV10 relaxation of a molecule in our DFT code, with the learned potential OrbMol-v2 choosing the steps, 6 runs (2 to 5 atoms): 12 to 26 s each on 16 vCPUs (AMD EPYC).", "r²SCAN+rVV10 single point of a molecule in our DFT code, with a search for lower electronic states, 6 runs (2 to 5 atoms): 31 to 66 s each on 8 vCPUs (AMD EPYC).", "rev-vdW-DF2 single point of a molecule in our DFT code, with a search for lower electronic states, 6 runs (2 to 5 atoms): 18 to 26 s each on 8 vCPUs (AMD EPYC).", "RPBE single point of a molecule in our DFT code, with a search for lower electronic states, 6 runs (2 to 5 atoms): 9 to 14 s each on 8 vCPUs (AMD EPYC).", "HSE06-D3(BJ) single point of a molecule in our DFT code, with a search for lower electronic states, 4 runs (2 to 5 atoms): 17 to 28 s each on 8 vCPUs (AMD EPYC).", "ωB97M-V single point of a molecule in our DFT code, with a search for lower electronic states, 4 runs (2 to 5 atoms): 60 to 99 s each on 8 vCPUs (AMD EPYC).", "HSE06-D3(BJ) single point in our DFT code, with a search for lower electronic states, 2 runs (160 atoms): 26 to 27 s each on one H200.", "ωB97M-V single point in our DFT code, with a search for lower electronic states, 2 runs (160 atoms): 71 to 72 s each on one H200.", "HSE06-D3(BJ) single point of a molecule in our DFT code, with a search for lower electronic states, 2 runs (5 atoms): 11 to 14 s each on one H200.", "ωB97M-V single point of a molecule in our DFT code, with a search for lower electronic states, 2 runs (5 atoms): 16 to 17 s each on one H100.", "r²SCAN+rVV10 single point of the bulk crystal in our DFT code, with a search for lower electronic states (30 atoms): 32 s on 16 vCPUs (AMD EPYC).", "rev-vdW-DF2 single point of the bulk crystal in our DFT code, with a search for lower electronic states (30 atoms): 13 s on 16 vCPUs (AMD EPYC).", "RPBE single point of the bulk crystal in our DFT code, with a search for lower electronic states (30 atoms): 12 s on 16 vCPUs (AMD EPYC).", "HSE06-D3(BJ) single point of the bulk crystal in our DFT code, with a search for lower electronic states (30 atoms): 26 s on one H200.", "ωB97M-V single point of the bulk crystal in our DFT code, with a search for lower electronic states (30 atoms): 43 s on one H200."]}